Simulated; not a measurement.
{"formula": "Na3VO4·3H2O", "space_group": "R3", "property": "point defect", "of": {"defect": "H vacancy", "site": ["H", "9b", 0.0145, 0.6748, 0.1863]}, "method": {"name": "r²SCAN supercell at one k-point, searched from several starting structures in PBEsol, corrected for its size, and set against HSE06's band edges", "program": "VASP 6.6.1, with our DFT code for the band edges and the permittivity, and pydefect 0.10.1 for the correction"}, "notes": ["The remaining notes are on the crystal's structure and ground state.", "In a chromate or an alkali metal's vanadate, the gap in r²SCAN can be too wide, as four were by 15 to 23% in our tests."], "caution": "Some of these results are doubtful; see the notes after them.", "structure": {"cell": {"a": 8.438, "c": 7.711}, "sites": [["Na", "9b", 0.0188, 0.2317, 0], ["V", "3a", 0, 0, 0.5888], ["O", "3a", 0, 0, 0.8089], ["O", "9b", 0.0831, 0.2171, 0.5048], ["O", "9b", 0.1243, 0.6891, 0.8624], ["H", "9b", 0.0145, 0.6748, 0.1863], ["H", "9b", 0.0371, 0.8336, 0.3049]], "relaxed_in": "r²SCAN", "starting_structure": "a calculated one from the Materials Project"}, "values": {"stable_charges": null, "transition_levels": null, "formation_energy_with_fermi_level_at_valence_band_top_eV": null, "formation_energy_with_fermi_level_in_mid_gap_eV": null}, "ground_state": {"method": "r²SCAN", "program": "our DFT code", "energy_above_hull_meV_per_atom": 0, "magnetic_order": "none"}, "notes_on_the_results": {"notes": ["Charges from +1 to −1 were calculated, in a supercell of 102 atoms whose images lie 10.1 Å apart. There, at one mean-value k-point, away from Γ, VASP relaxed six defect structures with PBEsol, and then, with r²SCAN, the best at each charge that the defect held. A relaxation stops, often at its first step in the second functional, once it is predicted to gain under 4 meV more in the first or 8 meV in the second, and that gain is counted. One that runs out of steps may have up to 50 meV left. The size correction (after Kumagai and Oba) uses a static permittivity of 6.6 to 6.9 by axis. Of two sites it is on the one that is lowest at a charge of −1, by 0.05 eV in PBEsol. Its other charges were started only there, and on another site its levels may differ.", "The band edges are HSE06's, by our DFT code, 5.7 eV apart. Aligned by the mean electrostatic potential, HSE06's valence-band top lies 0.72 eV below r²SCAN's, and its conduction-band bottom 0.59 eV above r²SCAN's, whose gap is 4.40 eV with the supercell's settings. Unless it is said below, a deep level stays put while those edges move, so its depth changes by that edge's shift.", "The defect's levels aren't settled, since at a charge of 0 a run didn't finish or didn't settle.", "The study goes on without counting those runs of the defect, so none of the numbers below is settled. As the Fermi level rises through the gap, the defect's charge goes from +1 to 0, then −1. (+1/0) lies 1.47 eV above the valence-band top and 4.24 eV below the conduction-band bottom. (0/−1) lies 1.94 eV above the valence-band top and 3.77 eV below the conduction-band bottom. A missing state could only deepen the acceptor level.", "At a charge of −1, its nearest O (at first 0.99 Å away) moves about 0.45 Å outwards. At a charge of 0, with one unpaired electron and 71% of the atoms' spin on one O, its nearest O (at first 0.99 Å away) moves by under 0.05 Å on average. At a charge of +1, its nearest O (at first 0.99 Å away) moves about 0.45 Å inwards, and two O have formed a bond of 1.47 Å.", "Formation energy, not settled: 1.09 eV with the Fermi level in mid-gap (0.54 eV at the valence-band top and −1.76 eV at the conduction-band bottom), under the conditions of growth that favour the defect most, with a chemical potential, counted from the element at 0 K, of −1.07 eV for H, in equilibrium with O₂ gas at 1000 K and 1 bar and solid Na₃VO₄ from the Materials Project. Under the conditions that favour it least, it costs 0.36 eV more. Where the energy is below zero, the defect would form until it had moved the Fermi level.", "At a charge of 0 the defect can capture an electron from the conduction-band bottom, which frees 3.77 eV. Its luminescence isn't settled, since its levels aren't, so these numbers are only for information. The atoms then move, by 3.4 amu^½ Å in mass-weighted distance, and give 1.42 eV to phonons, so the emission peaks at 2.35 eV. Of that relaxation, 0.45 eV is the correction for the cell's size, mostly for the ions' polarisation beyond it. The motion and its forces are only those within the cell. By the forces that set off that motion, the phonons' mean energy is 108 meV, and so the Huang–Rhys factor is 13. That makes the band 0.92 eV wide at half its height in the cold, and 0.93 eV at 300 K. The two states' parabolas cross 0.97 eV up, which is the classical barrier to capture without light. Any error in HSE06's gap passes into these energies.", "At a charge of 0 at least one starting structure didn't settle, or rearranged the whole cell, and is left out."], "on_the_method": {"known_error": "This sort of defect wasn't checked systematically, but donors' levels deeper than 0.1 eV were 0.4 eV from measured ones on average, and anion vacancies' 0.6 eV; formation energies were 0.5 eV off for Schottky and Frenkel pairs, nearly all in halides, and a like calculation of neutral oxygen vacancies was 0.8 eV off."}}, "run_times": {"this_property": ["Our DFT code, r²SCAN single point (17 atoms, 4×4×4 k-mesh): 8 s on 4 vCPUs (Intel Xeon).", "Our DFT code, HSE06 single point with band energies (17 atoms, 54 k-points, bands at 3 k-points): 36 s on 16 vCPUs (Intel Xeon).", "Our DFT code, r²SCAN single point with band energies (17 atoms, 128 k-points, bands at 4 k-points): 10 s on 4 vCPUs (Intel Xeon).", "Our DFT code, r²SCAN DFPT Γ-point phonons, permittivity and Born charges with their ground state (17 atoms, 4×4×4 k-mesh, further k-points of its own for the field's response): 22 s on 16 vCPUs (AMD EPYC).", "pydefect, finite-size charge corrections, 7 runs: 2 to 5 s each on 4 vCPUs (AMD EPYC), summing to 20 s.", "Its runs, timed or not, include those on the perfect crystal, and any on an element, but not those behind its hull of competing phases."]}}